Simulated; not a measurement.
{"formula": "C10H12CdN4O4", "space_group": "P-1", "property": "Seebeck coefficient against doping and temperature", "of": {"carriers": "electrons"}, "method": {"name": "Boltzmann equation at a constant relaxation time, on HSE06's bands with spin–orbit coupling, as our own script fitted them to its levels and r²SCAN's", "program": "The DFT code and BoltzTraP2 26.3.1", "known_error": "In our only tests with gaps over 1 eV in r²SCAN, on three oxides and TiCoSb, whose gaps reach 2.2 eV, it fell short of all 14 measured coefficients, typically by a third. Our checks add no k-points between the lines that a note describes, so a value can occasionally be off by several times what they show, above all where many bands cross near an edge, as in a supercell."}, "notes": ["Each mass is that of one parabolic band with as many electrons and the same conductivity or Seebeck coefficient.", "While one sign of carrier conducts, the coefficient depends on how the relaxation time changes with energy, and not on its length. The second set of values has scattering in proportion to the density of states, which in doped crystals missed measurements by more, nearly always falling short, and sometimes had the wrong sign.", "The highest power factor is sought among the dopings of 10¹⁷ to 10²¹ per cm³ that give the coefficient the carriers' own sign, and leave the Fermi level within 0.5 eV of the gap.", "Doping only moves the Fermi level in the static crystal's bands, which is crude at 10²¹ per cm³. Phonon drag and polarons are left out, and whether the crystal can be so doped or so heated isn't calculated.", "The remaining notes are on the crystal's structure and ground state.", "The gap in r²SCAN+rVV10 is typically 20 to 30% too narrow, by our tests."], "caution": "Some of these results are doubtful; see the notes after them.", "structure": {"cell": {"a": 5.011, "b": 6.731, "c": 10.36, "alpha": 74.21, "beta": 84.81, "gamma": 68.72}, "sites": [["Cd", "1a", 0, 0, 0], ["C", "2i", 0.0427, 0.0159, 0.4304], ["C", "2i", 0.0324, 0.0615, 0.669], ["C", "2i", 0.2157, 0.133, 0.3636], ["C", "2i", 0.3647, 0.319, 0.9058], ["C", "2i", 0.456, 0.4723, 0.7907], ["O", "2i", 0.133, 0.2934, 0.8931], ["O", "2i", 0.4786, 0.7725, 0.9891], ["N", "2i", 0.0842, 0.0047, 0.2141], ["N", "2i", 0.2334, 0.1225, 0.2355], ["H", "2i", 0.1632, 0.1607, 0.6626], ["H", "2i", 0.3289, 0.6403, 0.7959], ["H", "2i", 0.3246, 0.2211, 0.3983], ["H", "2i", 0.3483, 0.1813, 0.1542], ["H", "2i", 0.3183, 0.5534, 0.2013], ["H", "2i", 0.5922, 0.5469, 0.3049]], "relaxed_in": "r²SCAN+rVV10", "starting_structure": "a measured one from the Crystallography Open Database"}, "values": {"net_doping_per_cm3": [1e+18, 1e+19, 1e+20, 1e+21], "seebeck_coefficient_microvolt_per_K": {"300 K": [-643, -445, -250, -74], "600 K": [-708, -509, -311, -116], "900 K": [-736, -537, -339, -138]}, "seebeck_coefficient_with_scattering_by_density_of_states_microvolt_per_K": {"300 K": [-610, -412, -223, -65], "600 K": [-690, -492, -295, -106], "900 K": [-724, -526, -328, -132]}, "seebeck_coefficient_by_axis_microvolt_per_K": {"best conducting": {"300 K": [-646, -448, -252, -70], "600 K": [-702, -504, -305, -106], "900 K": [-728, -529, -331, -150]}, "second": {"300 K": [-653, -455, -260, -82], "600 K": [-722, -524, -326, -129], "900 K": [-748, -550, -350, -125]}, "third": {"300 K": [-573, -374, -176, -21], "600 K": [-643, -445, -248, -79], "900 K": [-693, -494, -298, -120]}}, "conductivity_over_relaxation_time_1e18_per_ohm_m_s": {"300 K": [0.0076, 0.076, 0.74, 6.6], "600 K": [0.0067, 0.067, 0.67, 6.0], "900 K": [0.006, 0.06, 0.59, 5.4]}, "conductivity_over_relaxation_time_by_axis_1e18_per_ohm_m_s": {"best conducting": {"300 K": [0.012, 0.12, 1.2, 11], "600 K": [0.011, 0.11, 1.0, 9.3], "900 K": [0.0091, 0.091, 0.9, 8.2]}, "second": {"300 K": [0.0088, 0.088, 0.88, 8.6], "600 K": [0.0086, 0.086, 0.86, 8.4], "900 K": [0.0082, 0.082, 0.82, 7.4]}, "third": {"300 K": [0.0019, 0.019, 0.16, 0.54], "600 K": [0.00097, 0.0096, 0.089, 0.5], "900 K": [0.00067, 0.0066, 0.063, 0.45]}}, "fermi_level_above_the_conduction_band_bottom_eV": {"300 K": [-0.13, -0.07, -0.01, 0.1], "600 K": [-0.31, -0.2, -0.07, 0.09], "900 K": [-0.51, -0.33, -0.15, 0.06]}, "conductivity_mass_in_electron_masses": {"300 K": [3.7, 3.7, 3.8, 4.2], "600 K": [4.2, 4.2, 4.2, 4.7], "900 K": [4.7, 4.7, 4.8, 5.3]}, "seebeck_mass_in_electron_masses": {"300 K": [3.2, 3.2, 3.1, 2.5], "600 K": [2.6, 2.6, 2.6, 2.2], "900 K": [2.2, 2.2, 2.1, 1.8]}, "highest_power_factor_over_relaxation_time_1e10_W_per_m_K2_s": {"300 K": 5.6, "600 K": 9.7, "900 K": 11}, "doping_at_that_power_factor_per_cm3": {"300 K": 3e+20, "600 K": 5e+20, "900 K": 6e+20}, "seebeck_coefficient_at_that_power_factor_microvolt_per_K": {"300 K": -163, "600 K": -177, "900 K": -189}, "gap_of_these_bands_eV": 4.93}, "ground_state": {"method": "r²SCAN+rVV10", "program": "dft", "energy_above_hull_meV_per_atom": 179, "magnetic_order": "none"}, "notes_on_the_results": {"notes": ["The bands are r²SCAN's, corrected by a fit to HSE06's own levels at 40 k-points. Near the edges the fit misses a point that is left out of it by about 5 meV, on average.", "The bands have a gap of 4.93 eV, against a gap of 4.17 eV in r²SCAN with spin–orbit coupling.", "Within 0.3 eV of their bottom, the conduction bands have minima at Γ (one valley).", "The sums count the calculated bands' states within 1.2 eV of the band edges, with BoltzTraP2's limit on the Fermi function's argument (fd._FD_XMAX) set to 60. For the second set, our script finds the mean squared velocity at each energy in bins of 0.005 meV, on up to eight randomly shifted k-meshes.", "BoltzTraP2 interpolated the bands from 292 k-points that symmetry leaves distinct, and misses further points near the edges by about 1 meV. The crystal's lattice planes lie up to 10.0 Å apart, so each k-point near a band edge was put on a line of 12 across the zone, at right angles to those planes. As a check, the sums were repeated with lines of half as many, and with a Fourier series that is smoother from one line to the next, each time with other random shifts. That changes the given tables of Seebeck coefficients and conductivities by 1% or less, with a coefficient's size taken as at least 86 μV/K and at most 500.", "The values without an axis are for grains of all orientations side by side. In so low a symmetry the axes are the conductivity's principal ones, which are found anew at each doping and temperature. It can conduct under 5% as well along the third as it does at best, so the coefficient there is of little use.", "The remaining notes are on the crystal's structure and ground state.", "Its volume ends 7% smaller and its cell's b ends 7% shorter than in the measured structure from which it began. The calculation leaves out thermal and zero-point expansion."]}, "run_times": {"this_property": ["r²SCAN single point (31 atoms, 30 k-points): 12 s on 4 vCPUs (AMD EPYC).", "r²SCAN single point (31 atoms, 144 k-points): 13 s on 16 vCPUs (AMD EPYC).", "r²SCAN single point with band energies, 2 runs (31 atoms, 30 k-points): 7 s (bands at 29 k-points) and 16 s (bands at 129 k-points) on 16 vCPUs (AMD EPYC).", "r²SCAN+SOC single point with band energies, 3 runs (31 atoms, 30 k-points): from 16 s (bands at 10 k-points) to 45 s (bands at 74 k-points) on 16 vCPUs (AMD EPYC), summing to 81 s.", "Gaussian-process model of a hybrid's correction to the bands, 3 runs: 1 s each on 4 vCPUs (Intel Xeon), summing to 3 s.", "HSE06+SOC single point with band energies, 2 runs (31 atoms, 18 k-points, light settings): 93 s (bands at 12 k-points) and 2.1 min (bands at 18 k-points) on 16 vCPUs (AMD EPYC).", "r²SCAN+SOC single point with band energies, 2 runs (31 atoms, 30 k-points, bands at 112 k-points): 51 s to 2.7 min each on 16 vCPUs (Intel Xeon).", "BoltzTraP2, band interpolation and Boltzmann transport, 3 runs (31 atoms, 8 bands): from 8 s (148 irreducible k-points) to 14 s (292 irreducible k-points) on 4 vCPUs (AMD EPYC), summing to 31 s.", "BoltzTraP2, band interpolation and search for valleys (31 atoms, 8 bands, 74 irreducible k-points): 3 s on 4 vCPUs (AMD EPYC).", "Together these used 2.5 vCPU-hours."]}}